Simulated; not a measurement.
{"formula": "Rb3BS3", "space_group": "P2_1/c", "property": "relaxed structure and formation energy", "method": {"name": "r²SCAN+rVV10", "program": "dft", "known_error": "On compounds with a large volume per atom in our tests, it missed measured formation enthalpies by 0.06 eV per atom and volumes by 1.7% on average. Its competing phases and elements may have used one too. Put on one zero, their energies agreed within 0.13 meV per atom in nine of ten, but about one magnetic run in fifty ended in another state."}, "notes": ["A learned potential took the relaxation's first steps, and DFT finished it. No distortion of lower symmetry was looked for, except any that an order of spins or orbitals brings, so the crystal may be unstable against one.", "The hull is built from a list of measured and predicted phases of these elements, in the same method. Most of those were relaxed by a learned potential and then loosely by DFT, which in a few left the potential's cell as it was.", "A label such as Rb1 counts that element's sites, in the structure's order.", "The formation energy is relative to bcc Rb, α-rhombohedral B and orthorhombic S₈.", "The gap in r²SCAN+rVV10 is typically 20 to 30% too narrow, by our tests."], "caution": "Some of these results are doubtful; see the notes after them.", "values": {"formation_energy_eV_per_atom": -1.233, "energy_above_hull_meV_per_atom": 0, "cohesive_energy_eV_per_atom": 3.81, "band_gap_eV": 2.97, "gap_is_direct": false, "least_direct_gap_eV": 3.0, "density_g_per_cm3": 2.97, "volume_Å3_per_atom": 29.04, "magnetic_order": "none", "dimensions_of_bonding": 3, "is_polar": false, "nearest_neighbours_Å": {"B–S": 1.83, "Rb–B": 3.2, "Rb–S": 3.27}, "neighbours": {"Rb1": "7 S (6 at 3.28 to 3.48 and 1 at 3.94 Å) and 3 Rb (1 at 3.69, 1 at 3.98 and 1 at 4.06 Å)", "Rb2": "6 S at 3.27 to 3.57 Å and 4 Rb at 3.69 to 4.14 Å", "Rb3": "1 B at 3.20 Å, 7 S at 3.29 to 3.83 Å and 5 Rb (1 at 4.06, 3 at 4.12 and 1 at 4.14 Å) [1 more B at 3.78 Å]", "B": "3 S (2 at 1.83 and 1 at 1.84 Å) and 1 Rb at 3.20 Å", "S1 and S2": "1 B at 1.83 to 1.84 Å and 7 Rb at 3.28 to 3.94 Å", "S3": "1 B at 1.83 Å and 5 Rb at 3.27 to 3.41 Å"}, "lowest_mixture_of_other_formulas": [{"formula": "RbBS2", "space_group": "R-3c", "share_of_atoms": 0.571, "formation_energy_eV_per_atom": -1.018, "structure_is_from": "the Materials Project"}, {"formula": "Rb2S", "space_group": "Fm-3m", "share_of_atoms": 0.429, "formation_energy_eV_per_atom": -1.227, "structure_is_from": "the Materials Project"}], "energy_above_that_mixture_meV_per_atom": -126}, "measured": ["Measured at an unlisted temperature: a = 10.215 Å, b = 6.407 Å, c = 13.069 Å and β = 103.64° (Kuchinke et al., Zeitschrift für anorganische und allgemeine Chemie, 2001; COD 1511309). The relaxed volume is 2.2% smaller. In the measured cell, the relaxed fractional coordinates put every atom within 0.04 Å of its measured place.", "Measured: volume 29.69 Å³/atom (diffraction)."], "structure": {"cell": {"a": 10.107, "b": 6.345, "c": 13.029, "beta": 103.33}, "sites": [["Rb", "4e", 0.0364, 0.222, 0.3588], ["Rb", "4e", 0.2574, 0.6494, 0.4931], ["Rb", "4e", 0.4009, 0.0619, 0.2996], ["B", "4e", 0.2331, 0.1199, 0.6274], ["S", "4e", 0.0827, 0.2136, 0.1179], ["S", "4e", 0.2814, 0.5735, 0.2349], ["S", "4e", 0.3409, 0.1536, 0.5334]], "relaxed_in": "r²SCAN+rVV10", "before_relaxation": {"source": "a measured one from the Crystallography Open Database", "space_group": "P2_1/c", "cell": {"a": 10.215, "b": 6.407, "c": 13.069, "beta": 103.64}, "sites": [["Rb", "4e", 0.0328, 0.2228, 0.3588], ["Rb", "4e", 0.2591, 0.6468, 0.4917], ["Rb", "4e", 0.4017, 0.0603, 0.301], ["B", "4e", 0.233, 0.1206, 0.6269], ["S", "4e", 0.0863, 0.2147, 0.1197], ["S", "4e", 0.2838, 0.5729, 0.234], ["S", "4e", 0.3375, 0.1519, 0.5326]]}}, "notes_on_the_results": {"notes": ["Learned potentials relaxed some other structures of this formula and put them higher, and DFT didn't calculate them, so one may still be lower.", "No moments survive from a start with parallel spins.", "The band gap is indirect, from a point near k = (0.18, 0.02, −0.23) to the zone-boundary point k = (0.5, 0.5, −0.5). The least direct gap lies at a point near k = (0.5, 0.44, −0.11). Here k is in the reciprocal axes of the conventional cell."]}, "run_times": {"relaxation_and_ground_state": ["The learned potential PET-MAD, first guess at the structure, which DFT may not use (28 atoms): 10 s on 4 vCPUs (Intel Xeon).", "r²SCAN+rVV10 single point, 2 runs (28 atoms): 13 s (50 k-points) and 16 s (12 k-points, spin-polarised) on 16 vCPUs (AMD EPYC).", "r²SCAN+rVV10 relaxation (28 atoms, 12 k-points, 6 steps): 14 s on 16 vCPUs (AMD EPYC).", "r²SCAN+rVV10 single point with band energies, 5 runs (28 atoms, 12 k-points): from 9 s (bands at 12 k-points) to 30 s (bands at 71 k-points) on 16 vCPUs (AMD EPYC), summing to 98 s.", "Together these used 38 vCPU-minutes."]}}